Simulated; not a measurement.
{"formula": "Tm2Co2Al", "space_group": "Immm", "property": "orbital make-up of the electronic states", "method": {"name": "r²SCAN, with Löwdin's projections of the states", "program": "our DFT code", "known_error": "In our tests on 61 crystals, our DFT code and VASP agreed within 0.05 eV on a centre and 1 point on a share nine times in ten, but another choice of orbitals often changes a share by 10 to 60% of itself, and typically moves a centre by 0.1 eV, or by 0.3 for an early metal's d and 0.7 for a metal's p."}, "notes": ["Our DFT code projects the states on free atoms' orbitals, made orthogonal by Löwdin's method, and our own script averages over energy, so counts and shares are approximate.", "A shell's centre is the mean energy of the middle 80% of its filled states, over all its element's atoms, and its marks are the means around their 10% and 90% points. Its count includes its share of the bonds, so a formally empty shell has one too.", "Energies are from the Fermi level, and states are counted down to −12 eV, or −17 for Tm 5d and Al 3p. A shell may have gaps between its marks, so its centre is a mean and needn't be a level. Weight in a distant band can pull a mark far out, and the centre too.", "Densities of states are of both spins, and are converged to about 5%, except beside narrow peaks and in dips. Those at the Fermi level are averaged over about 0.1 eV, so beside a steep edge they take in its tail.", "The rest of the states lies in shells that aren't named, such as most elements' outer s, or in no orbital, as between the atoms. Most metals' empty p shells aren't projected on, so their neighbours' counts and shares take in part of that weight.", "The d shell of Tm is wide enough to take in part of the neighbours' states, so its weight in the filled states and at the Fermi level can be too high.", "The remaining notes are on the crystal's structure and ground state.", "Tm is calculated as trivalent, with its 4f electrons held in the core, so their moment and levels are left out. Its PAW file is pslibrary's, regenerated with an added f projector that was set by agreement with VASP.", "r²SCAN puts the magnetic metals Cr, Fe and Co too low in energy beside many of their compounds, so one that has been made can seem unstable, most of all where that element is among its competing phases.", "r²SCAN can give a metal moments that are too large, or that the real one lacks, and can choose the wrong order."], "structure": {"cell": {"a": 4.074, "b": 5.288, "c": 8.264}, "sites": [["Tm", "4i", 0, 0, 0.2944], ["Co", "4g", 0, 0.2854, 0], ["Al", "2b", 0, 0.5, 0.5]], "relaxed_in": "r²SCAN", "starting_structure": "a calculated one from the Open Quantum Materials Database"}, "values": {"filled_shells": {"Tm 5d": {"electrons_per_atom": 2.2, "centre_eV": -2.22, "lower_mark_eV": -4.8, "upper_mark_eV": -0.5}, "Co 3d": {"electrons_per_atom": 7.9, "centre_eV": -1.9, "lower_mark_eV": -3.2, "upper_mark_eV": -0.8}, "Al 3p": {"electrons_per_atom": 2.4, "centre_eV": -2.68, "lower_mark_eV": -4.8, "upper_mark_eV": -0.6}}, "states_at_the_fermi_level_per_eV_per_atom": 0.72, "mean_states_per_eV_per_atom_in_ranges_from_the_fermi_level": {"−1.5 to 0 eV": 1.05, "−0.3 to 0 eV": 0.7, "0 to 0.3 eV": 0.63, "0 to 1.5 eV": 0.82}, "shares_at_the_fermi_level_percent": {"Co 3d": 41, "Tm 5d": 32, "Al 3p": 16, "the rest": 11}, "states_at_the_fermi_level_per_eV_per_atom_of_its_element": {"Tm 5d": 0.57, "Co 3d": 0.75, "Al 3p": 0.57}}, "ground_state": {"method": "r²SCAN", "program": "our DFT code", "energy_above_hull_meV_per_atom": 5, "magnetic_order_without_4f_moments": "antiferromagnetic"}, "notes_on_the_results": {"notes": ["Within 1.5 eV of the Fermi level the density of states, per eV and atom and averaged over about 0.1 eV, is highest (2.11) at the lower end of that range. Within 1.5 eV of the Fermi level it is lowest (0.56) at +0.25 eV."]}, "run_times": {"this_property": ["Our DFT code, r²SCAN single point with density of states (10 atoms, 294 k-points, 1,690-point k-mesh for the density of states, spin-polarised): 51 s on 16 vCPUs (AMD EPYC)."]}}